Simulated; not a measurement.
{"property": "adsorption energy", "adsorbate": "HexSH", "adsorbate_name": "hexanethiol", "adsorbate_formula": "C6H14S", "surface": "bare β-Mo₂N(001)", "series": ["Adsorption of H2S and the thiols, RSH, on bare β-Mo₂N(001), changing the group R"], "definition": "The energy of the slab with one adsorbate, less those of the relaxed clean slab and the free adsorbate, so that a negative one means binding. It has no zero-point, thermal or spin–orbit term.", "method": "Plane-wave PAW DFT, with a dipole correction and Gaussian smearing of 0.2 eV, extrapolated to none. r²SCAN+rVV10 relaxed the slabs at a cutoff of 570 eV with a shifted 2×2 mesh, and their energies are single points with a Γ-centred 3×3 mesh. rev-vdW-DF2 and vdW-DF2 each relaxed the lowest structure and its references again, with no search of its own (so a looser form may be lower in it) and with the slab scaled to its own lattice, at 510 eV (570 for vdW-DF2). The free adsorbate is in a box, at Γ with 0.01 eV of smearing, relaxed from a conformer that the learned potential OrbMol chose. The DFT code's cutoffs are the middle of a smooth edge, and its single points have its search for lower electronic states. The slab's runs have no spin, though r²SCAN+rVV10 would lower the clean one's free energy at this smearing by 0.04 eV by making it magnetic, which is probably an artefact.", "slab": "The slab was cut from the bulk crystal, with 4 atomic layers. The lowest 2 are held at the bulk's places. The best arrangements from annealing with the learned potential PET-MAD-S were at most 0.01 eV lower in DFT. Its cell has 64 Mo and 32 N, and one adsorbate on one side, which is 0.69 per nm².", "search": "The learned potential PET-MAD with D3 and another learned potential proposed poses from 240 starts and 48 further moves. DFT took a few steps in 13 trials, and went on to relax 5. The search was for the whole molecule, and didn't look for its reactions, whose products may lie much lower. Starts were put in contact, so a barrier may lie between the gas and a structure here.", "known_errors": "Against 5 measured energies of small molecules on RuO₂, IrO₂ and TiN, r²SCAN+rVV10 failed our check. It missed them by 0.47 eV on average (41% of their mean), mostly binding too strongly. The other methods' errors in the energies were 31% in rev-vdW-DF2, 17% in vdW-DF2 and 36% in RPBE. None of those adsorbates had S. Against the RPA on its own structures, on Cu, Ru, Mo and TiN, r²SCAN+rVV10 bound molecules more strongly by 0.42 eV on average (44%, in 38 cases), and atoms and radicals by 0.45 eV (12%, in 17). rev-vdW-DF2 did so by 21% and 13%. In 70 random cases, two searches that were at least as thorough as this one differed by over 0.05 eV in five (by up to 1.2 eV, or about 50%), and in a sixth only one of them found a minimum with the molecule whole. So a lower structure is missed in a few per cent or more. In 25 cases, 1.3 to 2 times the area moved the energy by 0.02 eV on average (1%), and 0.19 at most. On ten metallic faces two more held layers moved CO's and O's energies by 0.06 eV on average (2%), and by 0.13 at most.", "notes": ["The energies here count from a higher, metastable form."], "adsorption_energy_eV": {"r²SCAN+rVV10": -1.8, "rev-vdW-DF2": -1.59, "vdW-DF2": -1.18}, "agreement": "The 3 functionals agree on the sign. They span 0.62 eV, or 34% of r²SCAN+rVV10's value.", "lower_product_from_another_start": {"about": "So in r²SCAN+rVV10 the whole adsorbate is at best metastable. The barrier to this wasn't calculated and may be high, and other products may lie lower.", "binding": "It is split into C6H13S (bonded to the surface's Mo) and H (bonded to the surface's Mo). Within the adsorbate 1 S–H bond opened.", "energy_from_the_same_zero_eV": {"r²SCAN+rVV10": -3.38, "rev-vdW-DF2": -3.16, "vdW-DF2": -2.21}}, "log10_of_the_desorption_rate_per_s": {"about": "Only an estimate, which takes the binding energy for the barrier. Its prefactor of 1e16 per second is assumed, and could be off by two or three powers of ten. Each 0.1 eV of error in the energy is about another, and r²SCAN+rVV10 mostly binds too strongly, so the true rate is probably higher, and may lie outside the range. A reaction may come first.", "150 °C": {"r²SCAN+rVV10": -5, "range_over_the_functionals": [-5, 2]}, "300 °C": {"r²SCAN+rVV10": 0, "range_over_the_functionals": [0, 6]}}, "in_r²SCAN+rVV10": {"geometry": {"about": "A bond here is a distance within 0.4 Å of the sum of two covalent radii, or 0.3 Å with H.", "binding": "Its S is bonded to 1 Mo of the surface.", "bonds_to_the_surface": {"adsorbate S (which had bonds to 1 C and 1 H) to surface Mo (which had 2 N among its neighbours)": {"ang": [2.53], "bond_index_ICOBI": [0.43]}}, "height_of_its_lowest_S_over_the_outermost_Mo_and_N_ang": 2.33, "its_most_changed_bonds_free_and_adsorbed_ang": {"S–C": [[1.823, 1.841]], "C–H": [[1.098, 1.115], [1.093, 1.108], [1.097, 1.108], [1.09, 1.094]], "C–C": [[1.524, 1.514], [1.526, 1.528], [1.524, 1.523], [1.523, 1.522]]}, "angles_free_and_adsorbed_deg": {"at its bonded S": [[96.6], [96.1]]}, "largest_move_in_the_slab_but_for_H_ang": {"N": 0.07}, "shortest_distance_to_its_periodic_images_ang": 5.08}, "parts_of_the_energy_eV": {"straining_the_slab": 0.09, "straining_the_adsorbate": 0.1, "between_its_periodic_images_without_the_slab": 0.0, "joining_the_two_in_those_shapes": -1.99}, "rVV10's_term_within_the_whole_eV": -0.72, "bader_charges_e": {"net_on_the_adsorbate's_atoms": -0.09, "at_its_closest_bonds_before_and_after": {"adsorbate S (which had bonds to 1 C and 1 H)": [0.0, -0.04], "surface Mo (which had 2 N among its neighbours)": [0.62, 0.73]}}, "dipole_of_the_free_adsorbate_debye": 1.62, "work_function_clean_and_covered_eV": [3.79, 2.97], "d_band_centre_of_the_clean_site_from_the_fermi_level_eV": {"Mo": -0.34}, "other_relaxed_structures": [{"binding": "Its S is bonded to 2 Mo of the surface.", "closest_bonds": ["adsorbate S (which had bonds to 1 C and 1 H) to surface Mo (which had 2 N among its neighbours), 2.52 Å", "adsorbate S (which had bonds to 1 C and 1 H) to surface Mo (which had 3 N among its neighbours), 2.55 Å"], "energy_from_the_same_zero_eV": -1.73}], "structure": {"about": "In Å, from the slab's nearest atom, with z along the outward normal.", "cell_ang": [[12.014, 0.0, 0.0], [0.0, 12.014, 0.0], [0.0, 0.0, 30.0]], "adsorbate": ["C -2.78 -0.20 3.13", "C -1.49 -0.41 3.90", "C -0.27 0.12 3.16", "C 1.04 -0.04 3.92", "C 2.19 0.76 3.30", "C 2.06 2.25 3.54", "S 3.20 3.30 2.55", "H -3.66 -0.54 3.68", "H -2.75 -0.83 2.21", "H -2.93 0.85 2.86", "H -1.35 -1.48 4.11", "H -1.56 0.09 4.87", "H -0.19 -0.45 2.21", "H -0.45 1.17 2.89", "H 1.31 -1.10 3.94", "H 0.90 0.27 4.96", "H 2.18 0.60 2.21", "H 3.16 0.41 3.68", "H 1.07 2.63 3.25", "H 2.21 2.51 4.59", "H 4.32 2.62 2.86"], "nearest_atoms_of_the_slab": ["Mo 0.00 0.00 0.00", "Mo -3.02 -0.01 0.09", "Mo 3.02 -0.03 0.08", "Mo 3.03 3.00 0.05", "N -4.51 -1.52 0.36", "N 1.51 -1.53 0.37", "N -1.50 1.51 0.34", "N 4.55 1.47 0.33", "N 1.49 4.54 0.35", "Mo -3.00 -3.02 -0.02", "Mo 6.06 3.00 0.07", "Mo 0.01 -3.03 0.08", "Mo 0.00 3.03 0.07", "Mo -2.99 3.01 -0.02", "Mo 3.01 6.04 0.08"]}}, "as_the_other_functionals_relaxed_it": {"rev-vdW-DF2": {"lattice_longer_by_percent": 0.3, "bond_from_its_S_to_Mo_ang": 2.53}, "vdW-DF2": {"lattice_longer_by_percent": 2.9, "bond_from_its_S_to_Mo_ang": 2.67}}, "orbital_levels_from_the_vacuum_eV": {"about": "An empty level within 1.2 eV of the vacuum is left out.", "r²SCAN+rVV10": {"free_adsorbate": {"highest_filled": -5.74}}}, "runs_below": "They are those on the slab with its adsorbate, and any that ran out of memory. The references' had like inputs, and are left out with their warnings. The first steps were stopped after six on purpose, which the DFT code can call a failure.", "run_times": ["run in the DFT code that needed more memory: 40 s on 8 vCPUs (AMD EPYC).", "relaxations with a learned potential, and not DFT (117 atoms): 49 s on one shared H100.", "search for poses with the learned potential PET-MAD-S 1.6.0 and D3 (117 atoms): 1,043 s on 16 vCPUs (Intel Xeon).", "r²SCAN+rVV10 first steps from several poses in the DFT code, 4 runs (117 atoms): 1,077 to 3,026 s each on 8 vCPUs (AMD EPYC, Intel Xeon).", "r²SCAN+rVV10 relaxation, 5 runs (117 atoms): 354 to 1,821 s each on 8 vCPUs (AMD EPYC, Intel Xeon).", "r²SCAN+rVV10 single point, 4 runs (117 atoms): 318 to 610 s each on 16 vCPUs (AMD EPYC).", "rev-vdW-DF2 relaxation, 2 runs (117 atoms): 883 to 979 s each on 8 vCPUs (AMD EPYC, Intel Xeon).", "rev-vdW-DF2 single point, 2 runs (117 atoms): 127 to 230 s each on 16 vCPUs (AMD EPYC, Intel Xeon).", "vdW-DF2 relaxation, 2 runs (117 atoms): 1,761 to 3,504 s each on 8 vCPUs (Intel Xeon).", "vdW-DF2 single point, 2 runs (117 atoms): 147 to 289 s each on 16 vCPUs (AMD EPYC, Intel Xeon)."]}